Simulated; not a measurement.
{"formula": "SrCaMg2F8", "space_group": "I-4", "property": "large polarons", "method": {"name": "r²SCAN, by Fröhlich's model and Feynman's solution of it, from the band masses, the Born charges and the vibrations at Γ", "program": "dft", "known_error": "In our tests on six simple semiconductors and halides, the electrons' coupling lay within 20% of the value that follows from measurements in five (listed by Devreese, arXiv:cond-mat/0004497) and was half of it in CuCl (whose measured phonon we took from memory), and holes, edges of d or f bands and compounds of Pb, Bi or Po weren't tested."}, "notes": ["Masses are in electron masses, at the polar phonons' energy from each band edge, and α is the Fröhlich coupling. The model leaves out short-range forces, which can trap a carrier whatever its α.", "Here k is in the reciprocal vectors of the cell that is given.", "The remaining notes are on the crystal's structure and ground state.", "The gap of a halide in r²SCAN is typically 25 to 35% too narrow, by our tests."], "caution": "Some of these results are doubtful; see the notes after them.", "values": {"electron_frohlich_coupling": 5.76, "electron_polaron_binding_meV": null, "electron_polaron_mass_m_e": null, "hole_frohlich_coupling": null, "hole_polaron_binding_meV": null, "hole_polaron_mass_m_e": null, "mean_longitudinal_polar_phonon_meV": 40}, "structure": {"cell": {"a": 5.33, "c": 11.206}, "sites": [["Sr", "2a", 0, 0, 0], ["Ca", "2c", 0, 0.5, 0.25], ["Mg", "2b", 0, 0, 0.5], ["Mg", "2d", 0, 0.5, 0.75], ["F", "8g", 0.165, 0.252, 0.4089], ["F", "8g", 0.1827, 0.749, 0.8346]], "relaxed_in": "r²SCAN", "starting_structure": "a calculated one from the Alexandria database"}, "ground_state": {"method": "r²SCAN", "program": "dft", "energy_above_hull_meV_per_atom": 67, "magnetic_order": "none"}, "notes_on_the_results": {"notes": ["ε∞ is 2.07 and ε₀ is 12.8, and 1/ε∞ − 1/ε₀, as a mean over directions, is 0.405. The longitudinal polar modes that screen most lie between 16 and 74 meV. One mean stands for them only roughly.", "Electrons, at Γ: the conductivity mass is 0.54, and α uses ⟨√m⟩² = 0.54. Summed over the polar modes, α is 5.76, and with a mean phonon of 40 meV the length √(ħ/2mω) is 13.2 Å. The polaron is bound by 258 meV, and its mass is 3.2. The polaron's binding and mass count as no value, since so strongly coupled a carrier may well trap itself and hop, which a large polaron's model doesn't describe.", "Holes, at the zone-boundary point k = (0, 0, 1): the conductivity mass is 8.2, and α uses ⟨√m⟩² = 11, over 2 bands. Summed over the polar modes, α is 25.81, and with a mean phonon of 40 meV the length √(ħ/2mω) is 2.9 Å. The polaron is bound by 2970 meV, and its mass is 89000. The bands' mixing, which is left out, would make the polaron heavier. By direction and band, the masses run from about 5.5 to 32 or more, so one mass stands for them only roughly. The polaron's binding and mass are unsure, since so strongly coupled a carrier may well trap itself and hop, which a large polaron's model doesn't describe. None of these numbers for the holes counts as a value, since in r²SCAN another valley at a point near k = (0.36, 0, 1), or a flat stretch of the band, lies within 0.05 eV of their edge, and the model leaves that out.", "In this method a strain lowers the structure's energy, so it is mechanically unstable, and these values are for it undistorted."]}, "run_times": {"this_property": ["r²SCAN DFPT Γ-point phonons, permittivity and Born charges with their ground state (12 atoms, 75 k-points, further k-points of its own for the field's response): 37 s on 16 vCPUs (Intel Xeon).", "r²SCAN single point with band energies, 4 runs (12 atoms, 75 k-points): from 9 s (bands at 15 k-points) to 23 s (bands at 49 k-points) on 4 vCPUs, summing to 65 s.", "Together these used 14 vCPU-minutes."]}}